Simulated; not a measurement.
{"formula": "HfS2", "space_group": "P-3m1", "property": "a dopant's or impurity's charge states, levels and formation energy", "of": {"defect": "Ge on S's site"}, "series": ["Guests on S's site in HfS2 (P-3m1)", "Ge on S's site in different crystals"], "results": {"r²SCAN+rVV10": {"method": {"name": "r²SCAN+rVV10 supercell at one k-point, searched from several starting structures in PBEsol, with more supplied afterwards, corrected for its size, and set against HSE06's band edges, with the energies of the states that are stable or nearly so from a larger supercell of 108 atoms at four k-points", "program": "VASP 6.6.1 for the supercells and the alignment of the band edges, and our DFT code for the host's permittivities, gap in HSE06 and competing phases, with our own scripts for the search, the relaxations and the size correction", "known_error": "As it's run here, against 16 measured levels of s and p elements on a site (12 in Si or Ge), this method was 0.09 eV off on average, or 7% of the gap (34% at worst), where guessing mid-gap is 31% off. That passed our mark. It gave no value for 2 more. The tests of the method as it's run here weren't blind: the calculation, and our rules for which values count, were refined after results on those cases had been seen, though nothing was fitted to them. Formation energies were checked only for 8 interstitial 3d metals in Si, and were 0.43 eV (16%) from measured ones on average, and mostly too low.", "formation_energies": "They are VASP's, all lowered by 0.01 eV, which is our DFT code's difference from it on single points at a charge of +4, each with its own elements. That is because VASP's PAW files here are lighter."}, "values": {"host_band_gap_in_HSE06_eV": 1.85, "stable_charges": [4, 0, -1, -2], "further_charges_may_be_stable": true, "transition_levels": [{"charges": "+4/0", "above_valence_band_eV": 1.17, "below_conduction_band_eV": 0.69}, {"charges": "0/-1", "above_valence_band_eV": 1.36, "below_conduction_band_eV": 0.49}, {"charges": "-1/-2", "above_valence_band_eV": 1.56, "below_conduction_band_eV": 0.29}], "formation_energy_with_fermi_level_at_valence_band_top_eV": {"+4": -1.69, "+3": -0.43, "+1": 1.98, "0": 2.97, "-1": 4.33, "-2": 5.89}, "formation_energy_with_fermi_level_in_mid_gap_eV": null, "growth_for_these_energies": {"favours_the_defect": "most", "chemical_potentials_from_elements_at_0_K_eV": {"Ge": 0.0, "S": -1.72}, "in_equilibrium_with": ["solid HfGeS from the Materials Project"]}, "unpaired_electrons": {"+4": 0, "0": 2, "-1": 1, "-2": 0}, "capture_of_a_carrier": {"check_of_the_relaxation_energy": {"method": "r²SCAN+rVV10 in VASP, on its own structures, corrected for each cell's size", "in_the_first_supercell_at_one_k_point_eV": 0.49, "in_108_atoms_with_four_k_points_eV": 0.27, "note": "If the defect's level is nearly degenerate, those four can hide a real Jahn–Teller distortion, and that cell's value may itself be too low."}, "doubt": "In r²SCAN+rVV10 a larger supercell with four k-points makes the relaxation energy 45% lower. If the defect's level is nearly degenerate, those four can hide a real Jahn–Teller distortion, and that cell's value may itself be too low. Neither cell's value is known to be right. This capture's own is the first cell's, so it and the distance, Huang–Rhys factor, barrier and emission that go with it can't be trusted. The zero-phonon line doesn't depend on it.", "charge_before": 0, "captures": "hole", "zero_phonon_line_eV": 0.99, "relaxation_energy_eV": 0.49, "mean_phonon_energy_meV": 20, "huang_rhys_factor": null, "classical_barrier_to_nonradiative_capture_eV": null, "emission_peak_if_radiative_eV": null, "emission_width_at_300_K_eV": null}}, "bader_charges": {"method": "Bader's partition of r²SCAN+rVV10's density in our DFT code, on VASP's structures and spins, in units of e. They are usually much smaller than formal charges.", "by_the_cell's_charge": {"+4": {"guest": 0.97, "atom_that_it_replaces": -1.12, "nearest_neighbours": [{"element": "S", "count": 3, "mean_charge": -1.09, "in_the_perfect_crystal": -1.12}]}, "0": {"guest": -0.55, "atom_that_it_replaces": -1.12, "nearest_neighbours": [{"element": "Hf", "count": 3, "mean_charge": 2.09, "in_the_perfect_crystal": 2.25}, {"element": "S", "count": 2, "mean_charge": -1.13, "in_the_perfect_crystal": -1.12}]}, "−1": {"guest": -0.79, "atom_that_it_replaces": -1.12, "nearest_neighbours": [{"element": "Hf", "count": 3, "mean_charge": 2.04, "in_the_perfect_crystal": 2.25}]}, "−2": {"guest": -1.03, "atom_that_it_replaces": -1.12, "nearest_neighbours": [{"element": "Hf", "count": 3, "mean_charge": 2.01, "in_the_perfect_crystal": 2.25}]}}}, "second_code": {"method": "Our DFT code repeated the stable states in r²SCAN+rVV10 as single points on VASP's structures and spins, with its own PAW files and its own energies of the elements. It then searched each for a lower electronic state, with the spin free and the atoms held. The structures, the band edges, any change in a larger supercell and any hydrogen-like estimate are taken from the first calculation, so those aren't checked.", "levels_above_valence_band": {"(+4/0)": {"VASP_eV": 1.17, "dft_eV": 1.16, "difference_as_percent_of_the_gap": -0.3}, "(0/−1)": {"VASP_eV": 1.36, "dft_eV": 1.33, "difference_as_percent_of_the_gap": -1.6}, "(−1/−2)": {"VASP_eV": 1.56, "dft_eV": 1.53, "difference_as_percent_of_the_gap": -1.9}}, "search_by_charge": {"+4": "It found no state more than 0.05 eV lower.", "0": "It found no state more than 0.05 eV lower.", "−1": "It found no state more than 0.05 eV lower.", "−2": "It found no state more than 0.05 eV lower."}}, "g0w0": {"method": "Our DFT code ran G₀W₀ from r²SCAN, without spin–orbit coupling, on the host's own cell, with a k-mesh of 5×5×3, and on the defect's closed shells, with the supercell's 54 sites and one k-point. A closed shell's quasiparticle gives the level with the atoms held, and our own code corrects that for the cell's size, taking its charge as a point. VASP's energy of the relaxation that follows is added where an electron leaves, and subtracted where one arrives. A level that takes several electrons at once is the mean of its steps. These levels weren't converged in the cell's size or checked against measurements, and a d or f level can depend strongly on the functional from which G₀W₀ starts.", "host's_gap_eV": 2.15, "levels": {"(−1/−2)": {"r²SCAN+rVV10's_level_as_percent_of_HSE06's_gap": 84, "doubt": "Our DFT code warned of this quasiparticle, or it mixes several of r²SCAN's orbitals.", "G₀W₀'s_level_above_its_valence_band_eV": 1.93, "as_percent_of_its_gap": 89, "steps": [{"from_charge": -2, "to_charge": -1, "G₀W₀'s_level_with_the_atoms_held_eV": 1.72, "r²SCAN+rVV10's_relaxation_energy_eV": 0.31, "change_in_a_larger_supercell_eV": -0.1}]}}}}, "HSE06": {"method": {"name": "HSE06 supercell at one k-point, with the atoms relaxed from where r²SCAN+rVV10 left them after a search in PBEsol, and from the structures that were supplied afterwards, and corrected for its size, with r²SCAN+rVV10's changes of energy in a larger supercell of 108 atoms at four k-points", "program": "Our DFT code, after the semilocal runs in VASP 6.6.1, with our own scripts for the search, the relaxations and the size correction", "known_error": "As it's run here, against 18 measured levels of s and p elements on a site (13 in Si or Ge), this method was 0.08 eV off on average, or 9% of the gap (36% at worst), and mostly too high, where guessing mid-gap is 32% off. That passed our mark. The tests of the method as it's run here weren't blind: the calculation, and our rules for which values count, were refined after results on those cases had been seen, though nothing was fitted to them."}, "values": {"host_band_gap_eV": 1.86, "stable_charges": [4, 0, -1, -2], "further_charges_may_be_stable": true, "transition_levels": [{"charges": "+4/0", "above_valence_band_eV": 1.24, "below_conduction_band_eV": 0.62}, {"charges": "0/-1", "above_valence_band_eV": 1.43, "below_conduction_band_eV": 0.43}, {"charges": "-1/-2", "above_valence_band_eV": 1.69, "below_conduction_band_eV": 0.18}]}}, "DD-RSH-CAM": {"method": {"name": "DD-RSH-CAM supercell at one k-point, with the atoms relaxed from where r²SCAN+rVV10 left them after a search in PBEsol, and from the structures that were supplied afterwards, and corrected for its size, with r²SCAN+rVV10's changes of energy in a larger supercell of 108 atoms at four k-points", "program": "Our DFT code, after the semilocal runs in VASP 6.6.1, with our own scripts for the search, the relaxations and the size correction", "known_error": "As it's run here, against 16 measured levels of s and p elements on a site (13 in Si or Ge), this method was 0.10 eV off on average, or 10% of the gap (42% at worst), and mostly too high, where guessing mid-gap is 31% off. That passed our mark. It gave no value for 2 more. The tests of the method as it's run here weren't blind: the calculation, and our rules for which values count, were refined after results on those cases had been seen, though nothing was fitted to them."}, "values": {"host_band_gap_eV": 2.07, "stable_charges": [4, 0, -1, -2], "further_charges_may_be_stable": true, "transition_levels": [{"charges": "+4/0", "above_valence_band_eV": 1.38, "below_conduction_band_eV": 0.68}, {"charges": "0/-1", "above_valence_band_eV": 1.54, "below_conduction_band_eV": 0.52}, {"charges": "-1/-2", "above_valence_band_eV": 1.8, "below_conduction_band_eV": 0.27}]}}}, "agreement": "The functionals r²SCAN+rVV10, HSE06 and DD-RSH-CAM agree that this defect can turn positive (a donor level) or negative (an acceptor level), and that it is stable at a charge of +4, 0, −1 and −2. A level counts here however deep it is, and needn't dope the crystal. Further charges may be stable in each. Of the levels that can be compared, (−1/−2) differs most: r²SCAN+rVV10, HSE06 and DD-RSH-CAM put it 84%, 91% and 87% of the way up their gaps, and differ by 7% of the gap. These results aren't independent: they share the structures that were supplied, the hybrids otherwise start from r²SCAN+rVV10's structures and spins, or from each other's, and try no other charge, and r²SCAN+rVV10 takes HSE06's band edges.", "explaining_quantities": {"about": "These are for the first supercell, and the charges that came out stable, except those whose energy is only an estimate. Each functional relaxes from the last one's structure, and stops once it's predicted to gain under 8 meV more (16 in r²SCAN, after its first step), so distances may be a few hundredths of an Å off its own minimum, or still the last one's. One k-point can split bonds that should be equal, by as much as 6% for a soft centre in a narrow gap, and so a splitting of that size doesn't show a real distortion. A guest's move off its site may be false too. Orbitals are Kohn–Sham ones at the supercell's one k-point, which misses the band edges, and count from that functional's own valence-band top with no correction for the cell's charge, so they aren't transition levels. The nearest atoms needn't all be bonded.", "host_band_edges_on_r²SCAN+rVV10's_structure_with_the_mean_potentials_aligned": {"r²SCAN+rVV10": {"valence_band_top_eV": 0.0, "conduction_band_bottom_eV": 1.35}, "HSE06": {"valence_band_top_eV": -0.3, "conduction_band_bottom_eV": 1.55}}, "host_static_permittivity_in_r²SCAN_principal_values": [5.4, 35.5, 35.5], "r²SCAN+rVV10": {"moments_and_shares": "within VASP's atomic spheres", "nearest_atoms_of_the_replaced_atom_Å": {"Hf": [2.54, 2.54, 2.54]}, "by_charge": {"+4": {"nearest_atoms_Å": {"S": [2.41, 2.41, 2.42]}, "guest_off_its_site_Å": 1.6, "largest_move_of_a_host_atom_Å": 0.3, "the_cell's_moment_μB": 0, "highest_filled_orbital": {"eV": -0.35, "percent_on_the_guest": 1}, "lowest_empty_orbital": {"eV": 1.41, "percent_on_the_guest": 8}}, "0": {"nearest_atoms_Å": {"Hf": [2.77, 2.78, 2.79], "S": [3.33, 3.35, 3.41]}, "guest_off_its_site_Å": 0.35, "largest_move_of_a_host_atom_Å": 0.09, "the_cell's_moment_μB": 2, "moment_on_the_guest_μB": 0.55, "highest_filled_orbital": {"eV": 0.85, "percent_on_the_guest": 31}, "lowest_empty_orbital": {"eV": 1.36, "percent_on_the_guest": 20}}, "-1": {"nearest_atoms_Å": {"Hf": [2.65, 2.73, 2.74]}, "guest_off_its_site_Å": 0.37, "largest_move_of_a_host_atom_Å": 0.14, "the_cell's_moment_μB": 1, "moment_on_the_guest_μB": 0.29, "highest_filled_orbital": {"eV": 0.97, "percent_on_the_guest": 29}, "lowest_empty_orbital": {"eV": 1.49, "percent_on_the_guest": 10}}, "-2": {"nearest_atoms_Å": {"Hf": [2.59, 2.62, 2.63]}, "guest_off_its_site_Å": 0.3, "largest_move_of_a_host_atom_Å": 0.13, "the_cell's_moment_μB": 0, "highest_filled_orbital": {"eV": 1.23, "percent_on_the_guest": 31}, "lowest_empty_orbital": {"eV": 1.45, "percent_on_the_guest": 2}}}}, "HSE06": {"moments_and_shares": "Hirshfeld's and Voronoi's, in our DFT code", "nearest_atoms_of_the_replaced_atom_Å": {"Hf": [2.54, 2.54, 2.54]}, "by_charge": {"+4": {"nearest_atoms_Å": {"S": [2.4, 2.4, 2.4]}, "guest_off_its_site_Å": 1.62, "largest_move_of_a_host_atom_Å": 0.31, "the_cell's_moment_μB": 0, "highest_filled_orbital": {"eV": -0.37, "percent_on_the_guest": 1}, "lowest_empty_orbital": {"eV": 1.93, "percent_on_the_guest": 8}}, "0": {"nearest_atoms_Å": {"Hf": [2.78, 2.78, 2.79], "S": [3.34, 3.37, 3.43]}, "guest_off_its_site_Å": 0.33, "largest_move_of_a_host_atom_Å": 0.1, "the_cell's_moment_μB": 2, "moment_on_the_guest_μB": 0.92, "highest_filled_orbital": {"eV": 1.01, "percent_on_the_guest": 36}, "lowest_empty_orbital": {"eV": 1.89, "percent_on_the_guest": 23}}, "-1": {"nearest_atoms_Å": {"Hf": [2.63, 2.74, 2.75]}, "guest_off_its_site_Å": 0.36, "largest_move_of_a_host_atom_Å": 0.15, "the_cell's_moment_μB": 1, "moment_on_the_guest_μB": 0.47, "highest_filled_orbital": {"eV": 1.16, "percent_on_the_guest": 33}, "lowest_empty_orbital": {"eV": 2.0, "percent_on_the_guest": 3}}, "-2": {"nearest_atoms_Å": {"Hf": [2.59, 2.6, 2.61]}, "guest_off_its_site_Å": 0.3, "largest_move_of_a_host_atom_Å": 0.13, "the_cell's_moment_μB": 0, "highest_filled_orbital": {"eV": 1.41, "percent_on_the_guest": 38}, "lowest_empty_orbital": {"eV": 1.92, "percent_on_the_guest": 1}}}}, "DD-RSH-CAM": {"moments_and_shares": "Hirshfeld's and Voronoi's, in our DFT code", "nearest_atoms_of_the_replaced_atom_Å": {"Hf": [2.54, 2.54, 2.54]}, "by_charge": {"+4": {"nearest_atoms_Å": {"S": [2.4, 2.4, 2.4]}, "guest_off_its_site_Å": 1.62, "largest_move_of_a_host_atom_Å": 0.32, "the_cell's_moment_μB": 0, "highest_filled_orbital": {"eV": -0.37, "percent_on_the_guest": 1}, "lowest_empty_orbital": {"eV": 2.15, "percent_on_the_guest": 8}}, "0": {"nearest_atoms_Å": {"Hf": [2.8, 2.8, 2.82], "S": [3.32, 3.35, 3.4]}, "guest_off_its_site_Å": 0.35, "largest_move_of_a_host_atom_Å": 0.11, "the_cell's_moment_μB": 2, "moment_on_the_guest_μB": 0.92, "highest_filled_orbital": {"eV": 1.08, "percent_on_the_guest": 36}, "lowest_empty_orbital": {"eV": 2.1, "percent_on_the_guest": 24}}, "-1": {"nearest_atoms_Å": {"Hf": [2.66, 2.76, 2.77]}, "guest_off_its_site_Å": 0.38, "largest_move_of_a_host_atom_Å": 0.14, "the_cell's_moment_μB": 1, "moment_on_the_guest_μB": 0.47, "highest_filled_orbital": {"eV": 1.2, "percent_on_the_guest": 33}, "lowest_empty_orbital": {"eV": 2.22, "percent_on_the_guest": 3}}, "-2": {"nearest_atoms_Å": {"Hf": [2.61, 2.63, 2.64]}, "guest_off_its_site_Å": 0.32, "largest_move_of_a_host_atom_Å": 0.12, "the_cell's_moment_μB": 0, "highest_filled_orbital": {"eV": 1.44, "percent_on_the_guest": 38}, "lowest_empty_orbital": {"eV": 2.14, "percent_on_the_guest": 2}}}}}, "structure": {"host": {"relaxed_in": "r²SCAN+rVV10", "relaxed_by": "our DFT code", "cell": {"a": 3.63, "c": 5.88}, "sites": [["Hf", "1a", 0, 0, 0], ["S", "2d", "1/3", "2/3", 0.2446]], "starting_structure": "a calculated one from the Materials Project"}, "defect_in_r²SCAN+rVV10": {"supercell_vectors_Å": [[10.891, 0.0, 0.0], [5.446, 9.432, 0.0], [0.0, 0.0, 11.76]], "the_16_nearest_atoms_from_the_guest_by_charge_Å": {"+4": [["S", 0.0, 1.98, 1.37], ["S", -1.72, -1.0, 1.36], ["S", 1.72, -1.0, 1.37], ["Hf", -1.87, 1.06, 3.01], ["Hf", -0.01, -2.16, 3.0], ["Hf", 1.86, 1.07, 3.02], ["S", 3.53, 0.02, -1.56], ["S", 1.78, 3.05, -1.56], ["S", 1.72, -3.07, -1.58], ["S", -1.8, 3.03, -1.57], ["S", -1.75, -3.07, -1.59], ["S", -3.54, 0.01, -1.58], ["Hf", 2.0, 1.15, -3.2], ["Hf", -2.01, 1.15, -3.23], ["Hf", -0.01, -2.31, -3.23], ["S", 0.0, -0.01, 4.34]], "0": [["Hf", 0.05, -2.11, -1.8], ["Hf", 1.85, 1.12, -1.75], ["Hf", -1.81, 1.15, -1.78], ["S", -1.77, -0.96, 2.64], ["S", 1.81, -0.97, 2.65], ["S", 0.02, 2.14, 2.65], ["S", -1.78, -3.08, -0.33], ["S", -3.58, 0.06, -0.31], ["S", 1.88, -3.1, -0.31], ["S", 3.65, 0.05, -0.3], ["S", -1.78, 3.23, -0.3], ["S", 1.85, 3.21, -0.31], ["S", -1.76, -0.97, -3.17], ["S", 1.85, -0.98, -3.17], ["S", 0.04, 2.16, -3.18], ["Hf", -3.6, -2.04, -1.77]], "-1": [["Hf", 1.74, 1.03, -1.72], ["Hf", -1.77, 1.08, -1.77], ["Hf", 0.03, -2.06, -1.81], ["S", -1.76, -0.99, 2.65], ["S", 1.8, -0.99, 2.65], ["S", 0.02, 2.13, 2.66], ["S", -1.79, -3.12, -0.36], ["S", -3.61, 0.04, -0.35], ["S", 1.85, -3.14, -0.36], ["S", 3.65, 0.02, -0.34], ["S", 1.83, 3.19, -0.34], ["S", -1.8, 3.21, -0.35], ["S", -1.81, -1.02, -3.22], ["S", 1.86, -1.03, -3.23], ["S", 0.02, 2.16, -3.22], ["Hf", -3.59, -2.06, -1.79]], "-2": [["Hf", 1.74, 1.0, -1.64], ["Hf", -1.77, 1.01, -1.63], ["Hf", -0.01, -2.04, -1.66], ["S", -1.77, -1.01, 2.7], ["S", 1.77, -1.02, 2.7], ["S", 0.0, 2.09, 2.72], ["S", 1.82, 3.18, -0.29], ["S", 3.67, -0.02, -0.29], ["S", -1.84, -3.18, -0.29], ["S", -1.83, 3.19, -0.27], ["S", -3.68, -0.01, -0.28], ["S", 1.84, -3.18, -0.29], ["S", -0.01, 2.1, -3.14], ["S", -1.84, -1.05, -3.14], ["S", 1.83, -1.06, -3.15], ["Hf", -0.01, 4.16, -1.7]]}}}, "notes": {"on all the methods": ["Charges from +4 to −2 were calculated, in a supercell of 54 atoms whose images lie 10.9 Å apart. There, at one mean-value k-point, away from Γ, VASP relaxed 93 defect structures with PBEsol, and then, with r²SCAN+rVV10, the best at each charge that the defect held. A relaxation stops, often at its first step in the second functional, once it is predicted to gain under 4 meV more in the first or 8 meV in the second (16 after its first step), and that gain is counted. One that runs out of steps may have up to 50 meV left. The size correction (after Kumagai and Oba) uses a static permittivity of 5 to 36 by axis. Of the structures in PBEsol, 52 began from random distortions, at charges of +4, +3, +2, +1, 0, −1 and −2, and one of these came to no usable end. Where PBEsol left other forms near the best there, the lowest few were relaxed in r²SCAN+rVV10 too. Last, nine in PBEsol began from the best structure of a nearby charge. That stage, with its finds carried to nearby charges, lowered the first supercell's own state by 0.05 eV at +1. Since the first supercell's size can decide between close structures, six more of them, at charges of +4, +3, +2 and +1, were relaxed in r²SCAN+rVV10 in a larger one too. No clearly lower state came of that. After all that, one more structure was supplied, since other runs of ours suggested a lower state or a further stable charge. At +3 there was one from an earlier pass of this study, which the present one had replaced or dropped. That one was relaxed in r²SCAN+rVV10 in the first supercell and, if it was sound there, in the larger one, which decides. That lowered r²SCAN+rVV10's own state by 0.27 eV at +3. No such find was supplied at other charges, whose changes in the larger supercell stay as they were.", "That near the conduction-band bottom, and at so high a charge, (−1/−2) may not lie in the gap at all, given the error of the correction for the cell's size.", "No charge more positive than +4 was calculated, though it may reach one, so a level may be missing, and the formation energy too high.", "At a charge of +4 the larger supercell changed the energy by far more than is usual, so the two cells may have relaxed to different structures, and the energies and levels there are less sure.", "Only the nearest neighbours are listed, so longer bonds may be left out.", "Every value leaves out spin–orbit coupling, which in r²SCAN+rVV10 hardly changes the host's gap.", "The host was relaxed with its symmetry kept. On a coarser k-mesh that both codes took, VASP's gap with the supercell's PAW files differs from our DFT code's in HSE06 by −0.019 eV (−1.0%), and in DD-RSH-CAM by −0.070 eV (−3.4%). The conduction-band bottom is set by our DFT code's gap, so depths below it from VASP's cells would change by as much against VASP's own.", "DD-RSH-CAM's share of exact exchange comes from the electronic permittivity in r²SCAN, and wasn't made self-consistent. Fitted to the screening in the random-phase approximation on r²SCAN's bands, its inverse range is 1.31 Å⁻¹.", "The search can still miss a lower structure. In 91 settled defects of a random sample, twelve further random starting structures at each charge that they held lowered the least energy at some Fermi level by over 0.1 eV in 11, in r²SCAN's first supercell. The median of those falls was 0.4 eV (17% of the gap), and the largest 1.9 eV. Counting unstable charges too, 27 of 424 states fell by over 0.1 eV. This record's values include no such further random structures.", "At a charge of +1, the search's last stage replaced its earlier state, for a gain of under 0.5 eV. That earlier state could still be the lower in a larger supercell or a hybrid.", "To scale any error here, 0.1 eV is 5.4% of this crystal's gap in HSE06. The tests and other runs of ours that the methods' notes cite mostly used earlier builds of the programs."], "on r²SCAN+rVV10": ["Aligned by the mean electrostatic potential, HSE06's valence-band top lies 0.30 eV below r²SCAN+rVV10's, and its conduction-band bottom 0.20 eV above r²SCAN+rVV10's, whose gap is 1.35 eV with the supercell's settings. Unless it is said below, a deep level stays put while those edges move, so its depth changes by that edge's shift.", "With r²SCAN+rVV10, VASP also relaxed the states that are stable or nearly so in a larger supercell, of 108 atoms whose images lie 13.9 Å apart, and corrected them likewise. That changed their energies by +1.32 eV at +4, +0.78 eV at +3, +0.50 eV at +2, +0.25 eV at +1, +0.03 eV at 0, −0.08 eV at −1 and −0.18 eV at −2. In that cell they and the perfect crystal were last relaxed with four k-points in place of one, which by itself changed their energies by up to 0.04 eV, except that a state with a trapped or a widely spread carrier kept one, and takes that change from a state without it. The results include those changes, while the structures and the relaxation that follows a capture are the first cell's. Any other charge takes the change of the nearest one that was repeated. Counting from the valence-band top, the first cell alone gave (+4/−1) at 1.48 eV; (−1/−2) at 1.66 eV. A still larger cell might move (+4/0), (0/−1) and the formation energy by up to as much again, either way.", "The level (+4/0) takes more than one electron at once (negative U), and there the charge +3 lies 0.10 eV higher, +2 lies 0.22 eV higher and +1 lies 0.18 eV higher.", "At a charge of −2, it has 3 Hf at 2.59 to 2.63 Å, where S had 3 Hf at 2.54 Å, and lies 0.3 Å off the site. At a charge of −1, with one unpaired electron and 64% of the atoms' spin on one Ge and one Hf, it has 3 Hf at 2.65 to 2.74 Å, where S had 3 Hf at 2.54 Å, and lies 0.4 Å off the site. At a charge of 0, with two unpaired electrons and 44% of the atoms' spin on one Ge, it has 3 Hf at 2.78 Å and 2 S at 3.34 Å, where S had 3 Hf at 2.54 Å, and lies 0.3 Å off the site. At a charge of +4, it has 3 S at 2.42 Å, where S had 3 Hf at 2.54 Å (of which 3 Hf are now 3.94 to 3.98 Å away), and lies 1.6 Å off the site.", "At a charge of +2 it or the atoms near it can rearrange, but the best such structure that was found misses being stable by 0.22 eV where it comes nearest: it has 2 S at 2.44 to 2.47 Å and 1 Hf at 2.82 Å, where S had 3 Hf at 2.54 Å (of which 2 Hf are now 3.62 to 3.80 Å away), and lies 1.3 Å off the site.", "At a charge of 0 the defect can capture a hole from the valence-band top, which frees 0.99 eV. The atoms then move, by 11.9 amu^½ Å in mass-weighted distance, and give 0.49 eV to phonons. Of that relaxation, 0.23 eV is the correction for the cell's size, mostly for the ions' polarisation beyond it. The motion and its forces are only those within the cell. By the forces that set off that motion, the phonons' mean energy is 20 meV. Any error in HSE06's gap passes into these energies. This capture is at the level (+1/0), 0.99 eV above the valence-band top and 0.87 eV below the conduction-band bottom. That isn't among the levels above, since the state at a charge of +1 misses being stable by 0.18 eV where it comes nearest. In that state, with one unpaired electron and 44% of the atoms' spin on one Ge, it has 1 S at 2.46 Å and 2 Hf at 2.79 to 2.82 Å, where S had 3 Hf at 2.54 Å (of which 1 Hf is now 3.55 Å away), and lies 1.0 Å off the site. In our tests of an earlier version of this method in GaN, emission peaks were 0.15 to 0.9 eV too low, or 4 to 26% of its gap. In r²SCAN+rVV10 a larger supercell with four k-points makes the relaxation energy 45% lower. If the defect's level is nearly degenerate, those four can hide a real Jahn–Teller distortion, and that cell's value may itself be too low. Neither cell's value is known to be right. This capture's own is the first cell's, so it and the distance, Huang–Rhys factor, barrier and emission that go with it can't be trusted. The zero-phonon line doesn't depend on it.", "These numbers aren't settled, and are only for information. With the Fermi level at the valence-band top, the formation energy came out at 0.86 eV at a charge of +2. In mid-gap the formation energy came out at 2.02 eV.", "With the Fermi level less than 0.42 eV above the valence-band top its energy is below zero, so it would form until it had pushed the Fermi level back.", "The charge −1 is stable by only 0.10 eV, which is within this method's error, so it may not be stable at all.", "The chemical potentials rest on energies at 0 K in r²SCAN+rVV10, by our DFT code, of the elements, the host and any competing phases, each relaxed within its symmetry and searched for lower magnetic states in small cells. Those phases were picked from lists of known and predicted crystals by earlier calculations and learned potentials' estimates, so one may have been missed. Unmeasured cells that seem to be only the host with a little of the guest weren't counted.", "The formation energy depends only on the difference between the two chemical potentials, and other pairs may give the same."], "on HSE06": ["Our DFT code then relaxed the perfect cell and nine of the defect's structures in HSE06, on the same lattice but without dispersion forces. The perfect cell's atoms moved by up to 0.01 Å, which gained 0.01 eV, and the defect's structures were given the same moves beforehand. The valence-band top and the gap of 1.86 eV are HSE06's by our DFT code for the crystal's own cell, whose atoms were relaxed likewise, but on a k-mesh and with its symmetry kept. That widened the gap by 0.01 eV.", "At each structure's end our DFT code searched for a lower electronic state, with the net spin free. The atoms were held in that search, so it can miss a state that is lower only once they have moved. For the states that count it found none more than 0.03 eV lower.", "Last, this hybrid relaxed the defect straight from each supplied structure. At +3 that gave no clearly lower state that is counted.", "With r²SCAN+rVV10, VASP also relaxed the states that are stable or nearly so in a larger supercell, of 108 atoms whose images lie 13.9 Å apart, and corrected them likewise. That changed their energies by +1.32 eV at +4, +0.78 eV at +3, +0.50 eV at +2, +0.25 eV at +1, +0.03 eV at 0, −0.08 eV at −1 and −0.18 eV at −2. In that cell they and the perfect crystal were last relaxed with four k-points in place of one, which by itself changed their energies by up to 0.04 eV, except that a state with a trapped or a widely spread carrier kept one, and takes that change from a state without it. HSE06 wasn't run in that cell, and its energies at those charges are given the same changes. A still larger cell might move a level by up to as much again, either way. Any other charge takes the change of the nearest one that was repeated. But the hybrid's state takes +0.89 eV at +3 instead, which is r²SCAN+rVV10's change for another of its structures or spins.", "As the Fermi level rises through the gap, the defect's charge goes from +4 to 0, then −1, then −2. (+4/0) lies 1.24 eV above the valence-band top and 0.62 eV below the conduction-band bottom. It takes more than one electron at once (negative U), and there the charge +3 lies 0.15 eV higher, +2 lies 0.18 eV higher and +1 lies 0.16 eV higher. (0/−1) lies 1.43 eV above the valence-band top and 0.43 eV below the conduction-band bottom. (−1/−2) lies 1.69 eV above the valence-band top and 0.18 eV below the conduction-band bottom.", "Counting from the valence-band top, the study from r²SCAN+rVV10's energies, in HSE06's gap of 1.85 eV on r²SCAN's structure, has (+4/0) at 1.16 eV; (0/−1) at 1.36 eV; (−1/−2) at 1.57 eV.", "At a charge of −2, it has 3 Hf at 2.60 Å, where S had 3 Hf at 2.55 Å, and lies 0.3 Å off the site. At a charge of −1, with one unpaired electron and 46% of the atoms' spin on one Ge, it has 3 Hf at 2.63 to 2.75 Å, where S had 3 Hf at 2.55 Å, and lies 0.4 Å off the site. At a charge of 0, with two unpaired electrons and 45% of the atoms' spin on one Ge, it has 3 Hf at 2.78 Å and 2 S at 3.34 to 3.37 Å, where S had 3 Hf at 2.55 Å, and lies 0.3 Å off the site. At a charge of +4, it has 3 S at 2.40 Å, where S had 3 Hf at 2.55 Å (of which 3 Hf are now 3.98 to 4.02 Å away), and lies 1.6 Å off the site.", "At a charge of +2 it can rearrange, but the best such structure that was found misses being stable by 0.18 eV where it comes nearest: it has 2 S at 2.43 to 2.46 Å and 1 Hf at 2.79 Å, where S had 3 Hf at 2.55 Å (of which 2 Hf are now 3.63 to 3.81 Å away), and lies 1.3 Å off the site.", "The defect's own relaxation in HSE06 gained 0.03 eV at +4, 0.03 eV at +3, 0.03 eV at +2, 0.02 eV at +1, 0.02 eV at 0, 0.02 eV at −1 and 0.02 eV at −2.", "The following capture's numbers are only for information, and aren't settled, since one of its two states isn't counted as stable. At a charge of 0 the defect can capture a hole from the valence-band top, which frees 1.08 eV. The atoms then move, by 12.0 amu^½ Å in mass-weighted distance, and give 0.63 eV to phonons, so the emission peaks at 0.45 eV. Of that relaxation, 0.24 eV is the correction for the cell's size, mostly for the ions' polarisation beyond it. The motion and its forces are only those within the cell. By the forces that set off that motion, the phonons' mean energy is 18 meV, and so the Huang–Rhys factor is 36. That makes the band 0.25 eV wide at half its height in the cold, and 0.43 eV at 300 K. The two states' parabolas cross 0.08 eV up, which is the classical barrier to capture without light. Any error in HSE06's gap passes into these energies. This capture is at the level (+1/0), 1.08 eV above the valence-band top and 0.78 eV below the conduction-band bottom. That isn't among the levels above, since the state at a charge of +1 misses being stable by 0.16 eV where it comes nearest. In that state, with one unpaired electron and 45% of the atoms' spin on one Ge, it has 1 S at 2.44 Å and 2 Hf at 2.81 Å, where S had 3 Hf at 2.55 Å (of which 1 Hf is now 3.56 Å away), and lies 1.0 Å off the site."], "on DD-RSH-CAM": ["Our DFT code then relaxed the perfect cell and nine of the defect's structures in DD-RSH-CAM, on the same lattice but without dispersion forces. The perfect cell's atoms moved by up to 0.01 Å, which gained 0.02 eV, and the defect's structures were given the same moves beforehand. The valence-band top and the gap of 2.07 eV are DD-RSH-CAM's by our DFT code for the crystal's own cell, whose atoms were relaxed likewise, but on a k-mesh and with its symmetry kept. That hardly changed the gap. DD-RSH-CAM's share of exact exchange falls from 100% at short range to 13% at long range, which is the inverse of the crystal's electronic permittivity, and is half way between at 0.4 Å. Where a band edge is made of d levels whose shell isn't full, DD-RSH-CAM's gap can be far too wide: by 1 to 3 eV in the monoxides from MnO to NiO (Liu et al., 2020, J. Phys.: Condens. Matter 32, 015502). In our tests it is 0.7 eV too wide in TiO₂, whose shell is empty, and in LiCoO₂, whose cobalt has no moment, it is 6.5 eV where HSE06 gives 4.2.", "At each structure's end our DFT code searched for a lower electronic state, with the net spin free. The atoms were held in that search, so it can miss a state that is lower only once they have moved. For the states that count it found none more than 0.03 eV lower.", "Last, this hybrid relaxed the defect straight from each supplied structure. At +3 that gave no clearly lower state that is counted.", "With r²SCAN+rVV10, VASP also relaxed the states that are stable or nearly so in a larger supercell, of 108 atoms whose images lie 13.9 Å apart, and corrected them likewise. That changed their energies by +1.32 eV at +4, +0.78 eV at +3, +0.50 eV at +2, +0.25 eV at +1, +0.03 eV at 0, −0.08 eV at −1 and −0.18 eV at −2. In that cell they and the perfect crystal were last relaxed with four k-points in place of one, which by itself changed their energies by up to 0.04 eV, except that a state with a trapped or a widely spread carrier kept one, and takes that change from a state without it. DD-RSH-CAM wasn't run in that cell, and its energies at those charges are given the same changes. A still larger cell might move a level by up to as much again, either way. Any other charge takes the change of the nearest one that was repeated. But the hybrid's state takes +0.89 eV at +3 instead, which is r²SCAN+rVV10's change for another of its structures or spins.", "As the Fermi level rises through the gap, the defect's charge goes from +4 to 0, then −1, then −2. (+4/0) lies 1.38 eV above the valence-band top and 0.68 eV below the conduction-band bottom. It takes more than one electron at once (negative U), and there the charge +3 lies 0.13 eV higher, +2 lies 0.14 eV higher and +1 lies 0.16 eV higher. (0/−1) lies 1.54 eV above the valence-band top and 0.52 eV below the conduction-band bottom. (−1/−2) lies 1.80 eV above the valence-band top and 0.27 eV below the conduction-band bottom.", "Counting from the valence-band top, the study from r²SCAN+rVV10's energies, in HSE06's gap of 1.9 eV, has (+4/0) at 1.16 eV; (0/−1) at 1.36 eV; (−1/−2) at 1.57 eV. That puts (+4/0) 0.69 eV, (0/−1) 0.49 eV and (−1/−2) 0.29 eV below HSE06's conduction-band bottom.", "At a charge of −2, it has 3 Hf at 2.61 to 2.64 Å, where S had 3 Hf at 2.55 Å, and lies 0.3 Å off the site. At a charge of −1, with one unpaired electron and 46% of the atoms' spin on one Ge, it has 3 Hf at 2.66 to 2.77 Å, where S had 3 Hf at 2.55 Å, and lies 0.4 Å off the site. At a charge of 0, with two unpaired electrons and 45% of the atoms' spin on one Ge, it has 3 Hf at 2.81 Å and 3 S at 3.32 to 3.40 Å, where S had 3 Hf at 2.55 Å, and lies 0.4 Å off the site. At a charge of +4, it has 3 S at 2.40 Å, where S had 3 Hf at 2.55 Å (of which 3 Hf are now 3.98 to 4.02 Å away), and lies 1.6 Å off the site.", "At a charge of +2 it can rearrange, but the best such structure that was found misses being stable by 0.14 eV where it comes nearest: it has 2 S at 2.42 to 2.45 Å and 1 Hf at 2.81 Å, where S had 3 Hf at 2.55 Å (of which 2 Hf are now 3.66 to 3.83 Å away), and lies 1.3 Å off the site.", "The defect's own relaxation in DD-RSH-CAM gained 0.02 eV at +4, 0.02 eV at +3, 0.02 eV at +2, 0.02 eV at +1, 0.01 eV at 0, 0.01 eV at −1 and 0.01 eV at −2.", "The following capture's numbers are only for information, and aren't settled, since one of its two states isn't counted as stable. At a charge of 0 the defect can capture a hole from the valence-band top, which frees 1.23 eV. The atoms then move, by 11.9 amu^½ Å in mass-weighted distance, and give 0.62 eV to phonons, so the emission peaks at 0.60 eV. Of that relaxation, 0.23 eV is the correction for the cell's size, mostly for the ions' polarisation beyond it. The motion and its forces are only those within the cell. By the forces that set off that motion, the phonons' mean energy is 17 meV, and so the Huang–Rhys factor is 36. That makes the band 0.24 eV wide at half its height in the cold, and 0.43 eV at 300 K. The two states' parabolas cross 0.15 eV up, which is the classical barrier to capture without light. Any error in DD-RSH-CAM's gap passes into these energies. This capture is at the level (+1/0), 1.23 eV above the valence-band top and 0.84 eV below the conduction-band bottom. That isn't among the levels above, since the state at a charge of +1 misses being stable by 0.16 eV where it comes nearest. In that state, with one unpaired electron and 44% of the atoms' spin on one Ge, it has 1 S at 2.43 Å and 2 Hf at 2.83 Å, where S had 3 Hf at 2.55 Å (of which 1 Hf is now 3.58 Å away), and lies 1.0 Å off the site."]}, "run_times": ["HSE06 single point, with a search for lower states, in our DFT code, 2 runs (54 atoms): 207 to 1,041 s each on 8 vCPUs (AMD EPYC, Intel Xeon).", "HSE06 relaxation, with a search for lower states, in our DFT code, 11 runs (54 atoms): 173 to 1,329 s each on 8 vCPUs (AMD EPYC, Intel Xeon).", "HSE06 band edges of the host in our DFT code (3 atoms): 7 s on 16 vCPUs (AMD EPYC).", "HSE06 relaxation of the host's own cell in our DFT code (3 atoms): 13 s on 8 vCPUs (Intel Xeon).", "HSE06 band edges of the host in our DFT code (3 atoms): 11 s on 8 vCPUs (AMD EPYC).", "DD-RSH-CAM single point, with a search for lower states, in our DFT code, 2 runs (54 atoms): 289 to 783 s each on 8 vCPUs (AMD EPYC).", "DD-RSH-CAM relaxation, with a search for lower states, in our DFT code, 11 runs (54 atoms): 166 to 1,881 s each on 8 vCPUs (AMD EPYC, Intel Xeon).", "DD-RSH-CAM band edges of the host in our DFT code (3 atoms): 7 s on 16 vCPUs (AMD EPYC).", "DD-RSH-CAM relaxation of the host's own cell in our DFT code (3 atoms): 11 s on 8 vCPUs (AMD EPYC).", "DD-RSH-CAM band edges of the host in our DFT code (3 atoms): 16 s on 8 vCPUs (Intel Xeon).", "HSE06 single point of a reference in our DFT code, 2 runs (2 to 32 atoms): 16 to 44 s each on 8 vCPUs (AMD EPYC).", "r²SCAN+rVV10 single point, with a search for lower states, in our DFT code, 5 runs (54 atoms): 38 to 349 s each on 8 vCPUs (AMD EPYC, Intel Xeon).", "r²SCAN+rVV10 single point of a reference in our DFT code, 2 runs (2 to 32 atoms): 5 to 8 s each on 8 vCPUs (Intel Xeon).", "G₀W₀ of the host in our DFT code (3 atoms): 11 s on 16 vCPUs (AMD EPYC).", "G₀W₀ of a doped supercell in our DFT code (54 atoms): 145 s on 16 vCPUs (Intel Xeon)."]}